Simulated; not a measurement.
{"formula": "CaNi4B4", "space_group": "P4_2/n", "property": "electric field gradients and quadrupole couplings", "method": {"name": "r²SCAN", "program": "our DFT code", "known_error": "In our tests on 74 crystals, 83 quadrupole couplings of various elements lay typically 10% from the measured ones, and within 25% four times in five, though small ones can be far off."}, "notes": ["The gradients are for atoms at rest. Vzz is the tensor's principal value of largest size. A coupling is the size of eQVzz/h, for the isotope's tabulated quadrupole moment Q (Stone, IAEA, INDC(NDS)-0833, 2021).", "The gradient at Ni is less sure than the known error says. In our repeats of gradients over 0.3 × 10²¹ V/m² that passed our other checks, our DFT code's and VASP's sizes differed by over a quarter at 17 of 48 sites of Ni and 12 of 44 of Ir, against 4% of all others."], "caution": "Some of these results are doubtful; see the notes after them.", "structure": {"origin_choice": 2, "cell": {"a": 7.048, "c": 3.762}, "sites": [["Ca", "2a", 0.25, 0.25, 0.25], ["Ni", "8g", 0.1096, 0.6386, 0.1439], ["B", "8g", 0.0485, 0.9181, 0.1462]], "relaxed_in": "r²SCAN", "starting_structure": "a calculated one from the Alexandria database"}, "values": {"sites": {"Ca": {"Vzz_1e21_V_per_m2": 4.31, "asymmetry": 0.0, "isotope": "43Ca", "quadrupole_coupling_size_MHz": 4.25, "highest_NQR_line_MHz": 0.911}, "Ni": {"Vzz_1e21_V_per_m2": 1.79, "asymmetry": 0.89, "isotope": "61Ni", "quadrupole_coupling_size_MHz": 7.02, "highest_NQR_line_MHz": 3.95}, "B": {"Vzz_1e21_V_per_m2": 1.36, "asymmetry": 0.2, "Vzz_axis": "at right angles to c", "isotope": "11B", "quadrupole_coupling_size_MHz": 1.33, "highest_NQR_line_MHz": 0.67}}}, "ground_state": {"method": "r²SCAN", "program": "our DFT code", "energy_above_hull_meV_per_atom": 51, "magnetic_order": "none"}, "notes_on_the_results": {"notes": ["By Löwdin's projections, B's p orbital along the axis of Vzz holds 0.82 electrons, and the two across it 0.96 each on average. These counts move charge from anions to cations, so they compare only between sites with like neighbours, and to about 0.03 electron. In our tests an imbalance of under 0.2 electron followed the gradient poorly.", "At Ca and Ni, a coarser mesh of k-points may change the gradient by up to a quarter, or by 0.04 × 10²¹ V/m² where it is small.", "Where the asymmetry is near 1, Vzz's sign and axis say little."]}, "run_times": {"this_property": ["Our DFT code, r²SCAN single point with electric field gradients, 2 runs (18 atoms): 9 s (450 k-points) and 15 s (980 k-points) on 16 vCPUs (AMD EPYC).", "Our DFT code, r²SCAN single point (18 atoms, 450 k-points): 7 s on 16 vCPUs (AMD EPYC).", "Together these used 8.3 vCPU-minutes."]}}